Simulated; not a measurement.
{"formula": "AlMoO(PO4)2", "space_group": "P4/ncc", "property": "band gap and magnetic moments under pressure", "method": {"name": "r²SCAN+U (U = 2.7 eV on Mo), from cells of slightly less and more volume with the shape and atoms relaxed, at 0 K", "program": "dft", "known_error": "In our tests of r²SCAN on nine mostly stiff crystals without moments, the gap's dE/d ln V was on average 1.0 eV from the measured one and its dE/dP 7 meV per GPa, though a soft crystal's error per GPa can be many times that, and those tests say nothing of a magnet's slopes."}, "notes": ["The remaining notes are on the crystal's structure and ground state.", "The gap in r²SCAN+U may be too narrow, but a U on Mo or W can also open a gap in a crystal that is really a metal.", "r²SCAN+U can choose the wrong magnetic order, or give one to a crystal that really has none.", "A U can give moments to a compound with one d electron that really has none, as it does the metal SrVO₃, and VO₂, whose ions really pair."], "caution": "Some of these results are doubtful; see the notes after them.", "values": {"gap_slope_with_pressure_meV_per_GPa": null, "gap_slope_with_log_volume_eV": null, "least_direct_gap_slope_with_log_volume_eV": null, "log_moment_slope_with_log_volume": 0.08, "hydrostatic_bulk_modulus_GPa": 31.7}, "structure": {"origin_choice": 2, "cell": {"a": 8.812, "c": 8.718}, "sites": [["Al", "4b", 0.75, 0.25, 0], ["Mo", "4c", 0.25, 0.25, 0.1708], ["P", "8f", 0.0651, 0.9349, 0.25], ["O", "4c", 0.25, 0.25, 0.4793], ["O", "16g", 0.085, 0.1067, 0.2265], ["O", "16g", 0.1178, 0.6512, 0.6084]], "relaxed_in": "r²SCAN+U (U = 2.7 eV on Mo)", "starting_structure": "a measured one from the Crystallography Open Database"}, "ground_state": {"method": "r²SCAN+U", "program": "dft", "energy_above_hull_meV_per_atom": 0, "band_gap_eV": 3.11, "magnetic_order": "antiferromagnetic"}, "notes_on_the_results": {"notes": ["With 2% less and more volume (steps of 0.02 in ln V), and the shape and atoms relaxed, in the same magnetic order, the pressure changes by +0.65 and −0.62 GPa, which is a bulk modulus of 31.7 GPa. Each 1% of volume changes a by 0.25% and c by 0.50%.", "The r²SCAN+U gap changes by −7 meV when squeezed and by −9 meV when stretched. Those make no single slope. The squeezed side alone gives a dE/d ln V of 0.36 eV and the stretched side −0.43, and neither counts as a result.", "The least direct gap changes by −12 meV when squeezed and by −5 meV when stretched. Those make no single slope. The squeezed side alone gives a dE/d ln V of 0.58 eV and the stretched side −0.26, and neither counts as a result.", "The integral of the spin density's size, which is 0.10 μB per atom, changes by −0.14% when squeezed and by +0.16% when stretched, so d ln m/d ln V is 0.08."]}, "run_times": {"this_property": ["r²SCAN+U relaxation in a fixed cell, 5 runs (52 atoms, 54 k-points, spin-polarised): from 2.0 min (4 steps) to 3.8 min (7 steps) on 16 vCPUs (AMD EPYC), summing to 15 min.", "r²SCAN+U single point with band energies, 3 runs (52 atoms, 54 k-points, bands at 27 k-points, spin-polarised): 86 to 91 s each on 16 vCPUs (AMD EPYC), summing to 4.5 min.", "Together these used 5.2 vCPU-hours."]}}